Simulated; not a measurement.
{"formula": "C21H14N2O", "space_group": "P2_1", "property": "Bader charges", "method": {"name": "r²SCAN+rVV10, with Bader's analysis of the density", "program": "our DFT code", "known_error": "In our tests on over 100 crystals, our DFT code's and VASP's mean charges of an element differed by 0.01 e in the median, and by about 0.3 e at most, in perchlorates, where our DFT code's match a calculation with all the electrons."}, "notes": ["Sites are numbered by element in the order of the structure's list, and are given only where an element's atoms differ by 0.05 e or more.", "A Bader charge is not an oxidation state: in a salt it's usually smaller, and in an alloy it also counts how the atoms share the space.", "Our own script averages the atoms' charges, and gives any maximum of the density on a bond between two like atoms of a non-metal or metalloid to those atoms.", "The remaining notes are on the crystal's structure and ground state.", "In a crystal of molecules, the gap in r²SCAN+rVV10 was typically 35 to 45% narrower than by G₀W₀ in our tests."], "values": {"mean_charges_e": {"C": 0.11, "H": 0.12, "O": -1.27, "N": -1.31}, "charges_of_unlike_sites_e": {"C1": -0.02, "C2": -0.03, "C3": -0.03, "C4": -0.04, "C5": -0.02, "C6": 0.02, "C7": -0.04, "C8": -0.04, "C9": 0.37, "C10": -0.04, "C11": -0.02, "C12": 0.02, "C13": -0.04, "C14": -0.05, "C15": -0.04, "C16": -0.01, "C17": 0.37, "C18": -0.05, "C19": -0.03, "C20": -0.03, "C21": 1.97, "H1": 0.05, "H2": 0.06, "H3": 0.06, "H4": 0.06, "H5": 0.07, "H6": 0.05, "H7": 0.05, "H8": 0.07, "H9": 0.05, "H10": 0.49, "H11": 0.51, "H12": 0.06, "H13": 0.05, "H14": 0.06}, "mean_basin_volumes_Å3": {"C": 10.8, "H": 6.2, "O": 16.0, "N": 13.5}}, "structure": {"cell": {"a": 8.965, "b": 6.11, "c": 13.565, "beta": 91.81}, "sites": [["C", "2a", 0.0374, 0.0009, 0.2967], ["C", "2a", 0.0606, 0.6752, 0.4015], ["C", "2a", 0.0868, 0.1929, 0.5763], ["C", "2a", 0.1088, 0.1667, 0.2427], ["C", "2a", 0.1279, 0.8328, 0.3408], ["C", "2a", 0.1201, 0.5, 0.6897], ["C", "2a", 0.1303, 0.4978, 0.009], ["C", "2a", 0.1338, 0.4902, 0.9079], ["C", "2a", 0.1761, 0.3593, 0.6201], ["C", "2a", 0.2039, 0.6663, 0.0621], ["C", "2a", 0.2122, 0.6496, 0.8543], ["C", "2a", 0.2185, 0.6458, 0.7489], ["C", "2a", 0.2599, 0.1612, 0.229], ["C", "2a", 0.2826, 0.8296, 0.324], ["C", "2a", 0.283, 0.8217, 0.0126], ["C", "2a", 0.2911, 0.816, 0.9088], ["C", "2a", 0.3187, 0.7827, 0.7044], ["C", "2a", 0.3475, 0.9888, 0.2682], ["C", "2a", 0.3777, 0.9694, 0.8575], ["C", "2a", 0.3947, 0.9491, 0.7581], ["C", "2a", 0.3888, 0.5681, 0.5607], ["H", "2a", 0.0426, 0.3013, 0.2132], ["H", "2a", 0.0703, 0.3713, 0.0475], ["H", "2a", 0.0773, 0.3584, 0.8686], ["H", "2a", 0.1278, 0.5427, 0.4321], ["H", "2a", 0.1368, 0.0783, 0.5257], ["H", "2a", 0.1991, 0.6731, 0.1419], ["H", "2a", 0.3123, 0.2904, 0.1875], ["H", "2a", 0.3491, 0.7007, 0.3583], ["H", "2a", 0.3415, 0.9513, 0.0526], ["H", "2a", 0.367, 0.2501, 0.5508], ["H", "2a", 0.4142, 0.8823, 0.5745], ["H", "2a", 0.4349, 0.0988, 0.8985], ["H", "2a", 0.4661, 0.9838, 0.2549], ["H", "2a", 0.467, 0.0596, 0.7192], ["O", "2a", 0.4808, 0.5674, 0.4944], ["N", "2a", 0.3246, 0.3769, 0.59], ["N", "2a", 0.3505, 0.761, 0.6038]], "relaxed_in": "r²SCAN+rVV10", "starting_structure": "a measured one from the Crystallography Open Database"}, "ground_state": {"method": "r²SCAN+rVV10", "program": "our DFT code", "energy_above_hull_meV_per_atom": 165, "magnetic_order": "none"}, "notes_on_the_results": {"notes": ["The basins leave out 4% of the cell, where the density is under 0.001 electrons per bohr³.", "The remaining notes are on the crystal's structure and ground state.", "Its volume ends 6% smaller than in the measured structure from which it began. The calculation leaves out thermal and zero-point expansion."]}, "run_times": {"this_property": ["Our DFT code, r²SCAN+rVV10 single point with Bader charges (76 atoms, 48 k-points): 74 s on 16 vCPUs (Intel Xeon)."]}}